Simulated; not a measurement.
{"formula": "Pd5Au2", "space_group": "C2/c", "property": "relaxed structure and formation energy", "method": {"name": "r²SCAN", "program": "dft", "known_error": "On alloys and other crystals with few anions or none in our tests, it missed measured formation enthalpies by 0.05 eV per atom and volumes by 1.5% on average. Its competing phases and elements may have used any of our builds. Put on one zero, their energies agreed within 0.13 meV per atom in nine of ten, but about one magnetic run in fifty ended in another state."}, "notes": ["A learned potential took the relaxation's first steps, and DFT finished it. No distortion of lower symmetry was looked for, except any that an order of spins or orbitals brings, so the crystal may be unstable against one.", "The values with spin–orbit coupling rest on a further run, with no atom moved and the spins started along c. All the others leave it out.", "The hull is built from a list of measured and predicted phases of these elements, in the same method. Most of those were relaxed by a learned potential and then loosely by DFT, which in a few left the potential's cell as it was.", "In our tests the cohesive energies of 22 transition metals missed by 0.4 eV per atom on average, and a compound carries its elements' errors in proportion.", "The states at the Fermi level are averaged over about 0.1 eV.", "A label such as Pd1 counts that element's sites, in the structure's order.", "The formation energy is relative to fcc Pd (ferromagnetic in r²SCAN, unlike the real metal; the moments lower that metal by about 10 meV per Pd atom) and fcc Au.", "Our list of phases has no other structure of this formula, so none was compared."], "caution": "Some of these results are doubtful; see the notes after them.", "values": {"formation_energy_eV_per_atom": -0.025, "energy_above_hull_meV_per_atom": 39, "cohesive_energy_eV_per_atom": 3.93, "band_gap_eV": 0.0, "states_at_fermi_level_per_eV_per_atom": 1.11, "unenhanced_sommerfeld_coefficient_mJ_per_K2_per_mol_of_atoms": 2.62, "density_g_per_cm3": 13.97, "volume_Å3_per_atom": 15.72, "magnetic_order": "ferromagnetic", "kind_of_order_is_decided_in_this_method": true, "net_moment_μB_per_formula_unit": 1.28, "formation_energy_with_spin_orbit_eV_per_atom": -0.033, "band_gap_with_spin_orbit_eV": 0.0, "states_at_fermi_level_with_spin_orbit_per_eV_per_atom": 1.21, "dimensions_of_bonding": 3, "is_polar": false, "nearest_neighbours_Å": {"Pd–Pd": 2.75, "Pd–Au": 2.78}, "neighbours": {"Pd1": "6 Au (2 at 2.79, 2 at 2.81 and 2 at 2.83 Å) and 6 Pd (2 at 2.80 and 4 at 2.85 Å) [anticuboctahedron]", "Pd2": "8 Pd at 2.75 to 2.85 Å and 4 Au at 2.78 to 2.89 Å [anticuboctahedron]", "Pd3": "9 Pd at 2.75 to 2.85 Å and 3 Au (1 at 2.78, 1 at 2.81 and 1 at 2.83 Å) [anticuboctahedron]", "Au": "10 Pd at 2.78 to 2.89 Å and 2 Au at 2.83 and 2.86 Å [anticuboctahedron]"}, "lowest_mixture_of_other_formulas": [{"formula": "Pd3Au", "space_group": "Pm-3m", "share_of_atoms": 0.857, "formation_energy_eV_per_atom": -0.055, "structure_is_from": "the Materials Project"}, {"formula": "PdAu", "space_group": "I4_1/amd", "share_of_atoms": 0.143, "formation_energy_eV_per_atom": -0.111, "structure_is_from": "our own calculations"}], "energy_above_that_mixture_meV_per_atom": 39}, "structure": {"cell": {"a": 12.549, "b": 4.837, "c": 7.258, "beta": 91.91}, "sites": [["Pd", "4e", 0, 0.1644, 0.25], ["Pd", "8f", 0.1452, 0.1657, 0.965], ["Pd", "8f", 0.2151, 0.3328, 0.3195], ["Au", "8f", 0.0731, 0.3323, 0.6061]], "relaxed_in": "r²SCAN", "before_relaxation": {"source": "a calculated one from the Alexandria database", "space_group": "C2/c", "cell": {"a": 12.654, "b": 4.882, "c": 7.348, "beta": 92.4}, "sites": [["Pd", "4e", 0, 0.1663, 0.25], ["Pd", "8f", 0.1455, 0.1678, 0.9654], ["Pd", "8f", 0.2147, 0.3301, 0.3197], ["Au", "8f", 0.0729, 0.3301, 0.6063]]}}, "notes_on_the_results": {"notes": ["The relaxed crystal is itself among the listed phases, one from Alexandria.", "DFT often gives a metal weak moments that the real one lacks, so this one's may not be real."]}, "run_times": {"relaxation_and_ground_state": ["The learned potential PET-MAD, first guess at the structure, which DFT may not use (14 atoms): 15 s on 4 vCPUs (AMD EPYC).", "r²SCAN single point, 10 runs (14 atoms): from 20 s (50 k-points, spin-polarised) to 2.5 min (400 k-points, spin-polarised) on 4 vCPUs, summing to 10 min.", "r²SCAN relaxation (14 atoms, 200 k-points, spin-polarised, 5 steps): 20 s on 16 vCPUs (AMD EPYC).", "r²SCAN relaxation (14 atoms, 400 k-points, 5 steps): 2.0 min on 4 vCPUs (Intel Xeon 6975P-C).", "r²SCAN single point with band energies (14 atoms, 400 k-points, bands at 264 k-points, spin-polarised): 51 s on 16 vCPUs (AMD EPYC).", "r²SCAN single point with density of states (14 atoms, 80 k-points, 640-point k-mesh for the density of states, spin-polarised): 30 s on 16 vCPUs (AMD EPYC).", "r²SCAN+SOC single point with density of states (14 atoms, 80 k-points, 640-point k-mesh for the density of states): 85 s on 16 vCPUs (AMD EPYC).", "Together these used 1.7 vCPU-hours."]}}